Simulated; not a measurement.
{"formula": "LiSbBr6", "space_group": "C2/m", "property": "relaxed structure and formation energy", "method": {"name": "r²SCAN+rVV10", "program": "dft", "known_error": "On crystals of molecules or chains in our tests, it missed measured formation enthalpies by 0.07 eV per atom and volumes by 3% on average. Its competing phases and elements may have used any of our builds. Put on one zero, their energies agreed within 0.13 meV per atom in nine of ten, but about one magnetic run in fifty ended in another state."}, "notes": ["The values with spin–orbit coupling rest on a further run, with no atom moved. All the others leave it out.", "The hull is built from a list of measured and predicted phases of these elements, in the same method. Most of those were relaxed by a learned potential and then loosely by DFT, which in a few left the potential's cell as it was.", "A label such as Br1 counts that element's sites, in the structure's order.", "The formation energy is relative to bcc Li, rhombohedral Sb and solid Br₂.", "Our list of phases has no other structure of this formula, so none was compared."], "caution": "Some of these results are doubtful; see the notes after them.", "structure": {"cell": {"a": 8.462, "b": 13.144, "c": 6.679, "beta": 129.51}, "sites": [["Li", "2a", 0, 0, 0], ["Sb", "2c", 0, 0, 0.5], ["Br", "4i", 0.3169, 0, 0.5252], ["Br", "8j", 0.1593, 0.1364, 0.8576]], "relaxed_in": "r²SCAN+rVV10", "before_relaxation": {"source": "a calculated one from the Alexandria database", "space_group": "C2/m", "cell": {"a": 8.782, "b": 13.086, "c": 6.789, "beta": 123.51}, "sites": [["Li", "2a", 0, 0, 0], ["Sb", "2c", 0, 0, 0.5], ["Br", "4i", 0.2844, 0, 0.472], ["Br", "8j", 0.143, 0.1379, 0.8323]]}}, "values": {"formation_energy_eV_per_atom": -0.73, "energy_above_hull_meV_per_atom": 36, "cohesive_energy_eV_per_atom": 2.39, "band_gap_eV": 0.85, "gap_is_direct": false, "least_direct_gap_eV": 0.92, "density_g_per_cm3": 3.52, "volume_Å3_per_atom": 35.82, "magnetic_order": "none", "formation_energy_with_spin_orbit_eV_per_atom": -0.728, "band_gap_with_spin_orbit_eV": 0.86, "least_direct_gap_with_spin_orbit_eV": 0.9, "dimensions_of_bonding": 1, "is_polar": false, "nearest_neighbours_Å": {"Sb–Br": 2.58, "Li–Br": 2.74}, "neighbours": {"Li": "6 Br (2 at 2.74 and 4 at 2.75 Å) [LiBr₆ octahedron, angles 81 to 99°]", "Sb": "6 Br at 2.58 Å [SbBr₆ octahedron]", "Br1": "1 Sb at 2.58 Å and 1 Li at 2.74 Å", "Br2": "1 Sb at 2.58 Å and 1 Li at 2.75 Å"}, "shortest_distances_of_other_pairs_Å": {"Li–Sb": 3.34}, "lowest_mixture_of_other_formulas": [{"formula": "SbBr3", "space_group": "Pnma", "share_of_atoms": 0.5, "formation_energy_eV_per_atom": -0.663, "structure_is_from": "the Materials Project"}, {"formula": "LiBr", "space_group": "Fm-3m", "share_of_atoms": 0.25, "formation_energy_eV_per_atom": -1.736, "structure_is_from": "the Materials Project"}, {"formula": "Br2", "share_of_atoms": 0.25}], "energy_above_that_mixture_meV_per_atom": 36}, "notes_on_the_results": {"notes": ["DFT reaches this structure both by itself and after a learned potential has taken the relaxation's first steps. No distortion of lower symmetry was looked for, except any that an order of spins or orbitals brings, so the crystal may be unstable against one.", "Through its 6 Br, Li shares faces with 2 Sb. Through its 6 Br, Sb shares faces with 2 Li.", "The strongest bonds, judged by their lengths, form chains, and the shortest contact between those is Br–Br at 3.32 Å.", "No moments survive from a start with parallel spins.", "The band gap is indirect, from the zone-boundary point k = (1, 0, −0.5) to Γ. The least direct gap lies at Γ. Here k is in the reciprocal axes of the conventional cell.", "At its size, the gap in r²SCAN+rVV10 is typically 20 to 40% too narrow, by our tests, and can be under half the real one."]}, "run_times": {"relaxation_and_ground_state": ["The learned potential PET-MAD, first guess at the structure, which DFT may not use (8 atoms): 20 s on 4 vCPUs (AMD EPYC).", "r²SCAN+rVV10 single point, 3 runs (8 atoms): from 10 s (40 k-points) to 19 s (36 k-points, spin-polarised) on 4 vCPUs (Intel Xeon), summing to 47 s.", "r²SCAN+rVV10 relaxation, 3 runs (8 atoms): from 5 s (36 k-points, 8 steps) to 15 s (75 k-points, 8 steps) on 16 vCPUs, summing to 27 s.", "r²SCAN+rVV10 relaxation (8 atoms, 36 k-points, 5 steps): 14 s on 4 vCPUs (Intel Xeon).", "r²SCAN+rVV10 single point with band energies (8 atoms, 72 k-points, bands at 139 k-points): 10 s on 16 vCPUs (Intel Xeon).", "r²SCAN+rVV10 single point with band energies (8 atoms, 72 k-points, bands at 10 k-points): 16 s on 4 vCPUs (Intel Xeon).", "r²SCAN+rVV10+SOC single point with band energies (8 atoms, 40 k-points, bands at 11 k-points): 12 s on 16 vCPUs (Intel Xeon).", "Together these used 20 vCPU-minutes."]}}